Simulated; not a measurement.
{"formula": "Ga8SbAs7", "space_group": "F-43m", "property": "Seebeck coefficient against doping and temperature", "of": {"carriers": "electrons"}, "method": {"name": "Boltzmann equation at a constant relaxation time, on HSE06's bands with spin–orbit coupling, as our own script fitted them to its levels and r²SCAN's", "program": "The DFT code and BoltzTraP2 26.3.1", "known_error": "In our tests on 16 doped crystals with gaps under 1 eV in r²SCAN, it missed 66 measured coefficients by 20 μV/K in the median, and nine in ten by under 70."}, "notes": ["BoltzTraP2 interpolated the bands from 59 k-points that symmetry leaves distinct, and misses further points near the edges by about 1 meV.", "Each mass is that of one parabolic band with as many electrons and the same conductivity or Seebeck coefficient.", "While one sign of carrier conducts, the coefficient depends on how the relaxation time changes with energy, and not on its length. The second set of values has scattering in proportion to the density of states, which in doped crystals missed measurements by more, nearly always falling short, and sometimes had the wrong sign.", "Doping only moves the Fermi level in the static crystal's bands, which is crude at 10²¹ per cm³. Phonon drag and polarons are left out, and whether the crystal can be so doped or so heated isn't calculated.", "The remaining notes are on the crystal's structure and ground state.", "With spin–orbit coupling a gap in r²SCAN is usually too narrow, so it needn't be nearer the real one than the gap without."], "caution": "Some of these results are doubtful; see the notes after them.", "values": {"net_doping_per_cm3": [1e+18, 1e+19, 1e+20, 1e+21], "seebeck_coefficient_microvolt_per_K": {"300 K": [-154, -47, null, null], "600 K": [-241, -96, null, null], "900 K": [-310, -157, -134, null]}, "seebeck_coefficient_with_scattering_by_density_of_states_microvolt_per_K": {"300 K": [-104, -14, null, null], "600 K": [-177, -35, null, null], "900 K": [-229, -63, 40, null]}, "conductivity_over_relaxation_time_1e18_per_ohm_m_s": {"300 K": [0.39, 3.0, null, null], "600 K": [0.35, 2.8, null, null], "900 K": [0.3, 2.5, 14, null]}, "undoped_seebeck_coefficient_microvolt_per_K": {"600 K": -472, "900 K": -306}, "undoped_seebeck_coefficient_with_scattering_by_density_of_states_microvolt_per_K": {"600 K": -684, "900 K": -450}, "undoped_conductivity_over_relaxation_time_1e18_per_ohm_m_s": {"600 K": 0.00092, "900 K": 0.024}, "undoped_carriers_of_each_sign_per_cm3": {"600 K": 2100000000000000.0, "900 K": 6.5e+16}, "fermi_level_above_the_conduction_band_bottom_eV": {"300 K": [0.04, 0.22, null, null], "600 K": [0.0, 0.2, null, null], "900 K": [-0.07, 0.16, 0.48, null]}, "conductivity_mass_in_electron_masses": {"300 K": [0.072, 0.096, null, null], "600 K": [0.081, 0.1, null, null], "900 K": [0.094, 0.11, 0.2, null]}, "seebeck_mass_in_electron_masses": {"300 K": [0.063, 0.073, null, null], "600 K": [0.068, 0.079, null, null], "900 K": [0.08, 0.1, 0.38, null]}, "highest_power_factor_over_relaxation_time_1e10_W_per_m_K2_s": {"300 K": 2.1, "600 K": 11, "900 K": 28}, "doping_at_that_power_factor_per_cm3": {"300 K": 7e+19, "600 K": 8e+19, "900 K": 1e+20}, "seebeck_coefficient_at_that_power_factor_microvolt_per_K": {"300 K": -45, "600 K": -93, "900 K": -134}, "with_a_coefficient_of_at_least_100_microvolt_per_K": {"highest_power_factor_over_relaxation_time_1e10_W_per_m_K2_s": {"300 K": 0.95, "600 K": 2.6}, "doping_at_that_power_factor_per_cm3": {"300 K": 1e+18, "600 K": 5e+18}, "seebeck_coefficient_at_that_power_factor_microvolt_per_K": {"300 K": -137, "600 K": -129}}, "gap_of_these_bands_eV": 0.83}, "structure": {"cell": {"a": 11.455}, "sites": [["Ga", "16e", 0.1295, 0.1295, 0.1295], ["Ga", "16e", 0.6247, 0.6247, 0.6247], ["Sb", "4a", 0, 0, 0], ["As", "4b", 0.5, 0.5, 0.5], ["As", "24g", 0.0001, 0.25, 0.25]], "relaxed_in": "r²SCAN", "starting_structure": "an ordered model of a disordered alloy, made by putting other elements into a structure from the Materials Project or the Crystallography Open Database and relaxing it with the learned potential PET-OMat"}, "ground_state": {"method": "r²SCAN", "program": "dft", "energy_above_hull_meV_per_atom": 18, "magnetic_order": "none"}, "notes_on_the_results": {"notes": ["The bands are r²SCAN's, corrected by a fit to HSE06's own levels at 33 k-points. Near the edges the fit misses a point that is left out of it by about 2 meV, on average.", "The bands have a gap of 0.83 eV, against a gap of 0.41 eV in r²SCAN with spin–orbit coupling. HSE06 was made self-consistent on a thin k-mesh, which can widen a narrow gap by about 0.05 eV.", "Within 0.3 eV of their bottom, the conduction bands have minima at Γ (one valley).", "The undoped values hang on the gap, and the coefficient above all on the assumption that electrons and holes have the same relaxation time. At 600 and 900 K they hold only for a perfect crystal, since a real one's defects can outnumber so few carriers. At 300 K the gap is too wide for the sums to give them.", "A null Seebeck coefficient at one doping is where the Fermi level would lie over 0.5 eV beyond the gap, which wasn't calculated.", "The highest power factor is sought among the dopings of 10¹⁷ to 10²¹ per cm³ that give the coefficient the carriers' own sign, and leave the Fermi level within 0.5 eV of the gap. At 300, 600 and 900 K it is still rising at one of those limits. At 300 and 600 K its coefficient is under 100 μV/K in size, so the carriers' own conduction of heat would leave a poor thermoelectric.", "The remaining notes are on the crystal's structure and ground state.", "Without spin–orbit coupling, a narrow gap in r²SCAN of a compound of Sb, Te, Hg or Tl can be too wide as well as too narrow."]}, "run_times": {"this_property": ["r²SCAN+SOC single point with band energies, 5 runs (16 atoms, 4×4×4 k-mesh): from 15 s (bands at 7 k-points) to 43 s (bands at 40 k-points) on 16 vCPUs (AMD EPYC), summing to 2.2 min.", "Gaussian-process model of a hybrid's correction to the bands, 3 runs: 1 to 2 s each on 4 vCPUs (AMD EPYC), summing to 5 s.", "HSE06+SOC single point with band energies, 3 runs (16 atoms, 2×2×2 k-mesh, light settings): from 3.0 min (bands at 9 k-points) to 3.6 min (bands at 12 k-points) on 32 vCPUs (AMD EPYC), summing to 9.8 min.", "BoltzTraP2, band interpolation and Boltzmann transport (16 atoms, 30 bands, 59 irreducible k-points): 8 s on 4 vCPUs (AMD EPYC).", "BoltzTraP2, band interpolation and search for valleys (16 atoms, 30 bands, 59 irreducible k-points): 6 s on 4 vCPUs (AMD EPYC).", "Together these used 5.8 vCPU-hours."]}}